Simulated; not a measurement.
{"formula": "Zn3(PO4)2", "space_group": "P2_1/c", "property": "orbital make-up of the electronic states", "method": {"name": "r²SCAN, with Löwdin's projections of the states", "program": "our DFT code", "known_error": "In our tests on 61 crystals, our DFT code and VASP agreed within 0.05 eV on a centre and 1 point on a share nine times in ten, but another choice of orbitals often changes a share by 10 to 60% of itself, and typically moves a centre by 0.1 eV, or by 0.3 for an early metal's d and 0.7 for a metal's p."}, "notes": ["Our DFT code projects the states on free atoms' orbitals, made orthogonal by Löwdin's method, and our own script averages over energy, so counts and shares are approximate.", "A shell's centre is the mean energy of the middle 80% of its filled states, over all its element's atoms, and its marks are the means around their 10% and 90% points. Its count includes its share of the bonds, so a formally empty shell has one too.", "What a shell has below the lowest energy that is counted, as in the 2s bands of N, O and F, is left out, so its count can be short.", "In our tests against measurement (in arXiv:1505.05245 and arXiv:2007.11150), r²SCAN put the d states of Zn and Cd 1.6 to 3.2 eV too high.", "Energies are from the valence-band top, and states are counted down to −12 eV, or −17 for Zn 3d. A shell may have gaps between its marks, so its centre is a mean and needn't be a level. Weight in a distant band can pull a mark far out, and the centre too.", "The shares of the highest filled and the lowest empty state are means over any states that are degenerate with them. Those within 0.3 eV can differ, since a flatter band nearby can outweigh that state.", "The remaining notes are on the crystal's structure and ground state.", "The gap in r²SCAN is typically 20 to 30% too narrow, by our tests."], "caution": "Some of these results are doubtful; see the notes after them.", "structure": {"cell": {"a": 5.042, "b": 8.426, "c": 8.656, "beta": 119.97}, "sites": [["Zn", "2a", 0, 0, 0], ["Zn", "4e", 0.0419, 0.1386, 0.6187], ["P", "4e", 0.3367, 0.6912, 0.3046], ["O", "4e", 0.184, 0.6425, 0.7487], ["O", "4e", 0.1923, 0.5794, 0.1411], ["O", "4e", 0.2753, 0.6315, 0.4503], ["O", "4e", 0.3167, 0.1976, 0.1261]], "relaxed_in": "r²SCAN", "starting_structure": "a calculated one from the Materials Project"}, "values": {"filled_shells": {"Zn 3d": {"electrons_per_atom": 9.9, "centre_eV": -4.02, "lower_mark_eV": -5.5, "upper_mark_eV": -2.1}, "P 3p": {"electrons_per_atom": 1.0, "centre_eV": -5.24, "lower_mark_eV": -6.7, "upper_mark_eV": -2.4}, "O 2p": {"electrons_per_atom": 5.2, "centre_eV": -3.1, "lower_mark_eV": -6.8, "upper_mark_eV": -0.5}}, "shares_within_0.3_eV_of_the_valence_band_top_percent": {"O 2p": 85, "Zn 3d": 14, "the rest": 1}, "shares_within_0.3_eV_of_the_conduction_band_bottom_percent": {"O 2p": 3, "the rest": 96}, "shares_of_the_highest_filled_state_percent": {"O 2p": 83, "Zn 3d": 15, "the rest": 1}, "shares_of_the_lowest_empty_state_percent": {"O 2p": 1, "the rest": 98}}, "ground_state": {"method": "r²SCAN", "program": "our DFT code", "energy_above_hull_meV_per_atom": 0, "magnetic_order": "none"}, "notes_on_the_results": {"notes": ["The rest of the states lies in shells that aren't named, such as most elements' outer s, or in no orbital, as between the atoms. At the conduction-band bottom it is so large that the named shells are a poor description. Most metals' empty p shells aren't projected on, so their neighbours' counts and shares take in part of that weight."]}, "run_times": {"this_property": ["Our DFT code, r²SCAN single point with density of states (26 atoms, 60 k-points, 616-point k-mesh for the density of states): 44 s on 16 vCPUs (AMD EPYC)."]}}